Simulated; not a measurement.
{"material": "amorphous SiO₂/largely crystalline HfO₂ with an oxide layer of 50% In and 50% Nb, at 10.9×10¹⁴ cations/cm²", "family": "thinner and thicker dipole layers between amorphous silica and largely crystalline hafnia", "design": {"dopant": "Nb", "codopant": "In", "share": 50, "cations": 12}, "added_cations_1e14_per_cm2": {"In": 5.44, "Nb": 5.44}, "method": "Learned potentials made this structure. NEP89 quenched the two films, and PET-MAD relaxed them, and then, with every mass set to 25 u, melted the middle of the stack at 5000 K, held it at 3200 K for 4.5 ps, cooled it to 1400 K in 9 ps and then to 100 K, and relaxed it. r²SCAN at 500 eV (PAW, Γ point, dipole correction) then relaxed it for up to 12 steps, towards 0.12 eV/Å. Atoms tagged 0 stayed where the potentials put them, and those tagged 2 moved as one body. The undoped stacks' and crystalline oxides' values were calculated beforehand in the DFT code, with the same PAW files. A threshold shift is the vacuum step of a blank, which is the same stack with a layer of HfO₂, less this stack's. The blank's layer has as many cations as this one. What HSE06 adds to the blank is taken from a blank with eight. No cell was tested for whether bonds still join the silica to the hafnia.", "check_against_measurements": "At this dose the method failed its check. With La, Al and Y, mean shifts from the blank were 0.37 V off, where predicting no shift gives 0.29, though the three came out in the measured order. From the stack with no layer, which wasn't the check's zero, they were 0.20 V off. The measured values were interpolated or scaled from other doses, and the other elements and quantities are unchecked at this one. No measured shift was compared for In. No measured shift was compared for Nb.", "limits": "There is no silicon channel, gate metal or fixed charge, and the layer was put at the interface by hand. The potentials have no explicit long-range electrostatics. PET-MAD's energies favour large dipoles more than r²SCAN's do, so it probably exaggerates differences between layers. The slab's free faces can set its gap. The melt's height is fixed by an assumed volume for each oxide, which the added thickness mostly repeats.", "note": "This is one small glass. Its step scatters from glass to glass by 0.6 to 1.2 V, depending on the layer, so only the mean of many is a prediction. A state's shares are as the DFT code divides it among the atoms, and another division would give other shares.", "zero_of_the_shifts": "The blank only adds HfO₂ to HfO₂, which should shift nothing, yet its vacuum step lies 0.41 ± 0.05 V from that of the stack with no layer, for an unknown cause. So the zero of these shifts is unsure by about that much, and those from the blank were mostly more negative than the measured ones. This layer's mean shift is negative from the blank and positive from the stack with no layer, so the calculation doesn't show which way it moves a threshold.", "threshold_shift_of_all_cells_V": {"mean": -0.185, "standard_error": 0.071, "cells": 127, "mean_from_the_stack_with_no_layer": 0.226}, "r2SCAN": {"vacuum_step_hafnia_less_silica_eV": -1.598, "slab_gap_eV": 3.391, "highest_filled_state_shares": {"O": 0.94, "Si": 0.01, "Hf": 0.03, "In": 0.01, "Nb": 0.01}, "lowest_empty_state_shares": {"O": 0.47, "Si": 0.03, "Hf": 0.02, "In": 0.3, "Nb": 0.18}, "threshold_shift_V": -0.231, "largest_force_left_eV_per_angstrom": 0.095, "dopants": {"In": {"effective_coordination_number": 4.86, "oxygen_bond_angstrom": 2.124, "share_of_its_oxygens_on_Si": 0.5, "share_of_its_oxygens_on_Hf": 0.23}, "Nb": {"effective_coordination_number": 4.62, "oxygen_bond_angstrom": 1.915, "share_of_its_oxygens_on_Si": 0.13, "share_of_its_oxygens_on_Hf": 0.57}}, "Si_O_Si_bridges": 38, "oxygens_on_one_Si": 20, "O_O_bonds": 0}, "structure_from_the_learned_potentials": {"cell_angstrom": [10.5, 10.5, 31.0], "elements": "O Si O O O O Si O O O Si O O O Si O O Si O Si O Si O O O Si O Si Si O Si Si O O O O Si O O O O O Si O O O O O Si Si Si Si O O O O O O O O Si O O Si Si Si O O Si O Si O O Hf O Hf Hf Hf Hf O Hf O Hf Hf O O Hf O Hf O Hf O Hf O O Hf O O O Hf O Hf O O O O O O O O O O Hf O O O O O O O O O O O Hf Hf Hf O Hf O O Hf O O O O Hf O Hf O Hf O O O O In Nb Nb Nb O In O In O O O Nb O O Nb O O O O Nb O In O O O O In O In O O O O O O", "tags": "010100001001101001000101011101000010001111011110110101011011111010010011112211221221121212112222111112212221122121222111122212211112121112222121111111111111111111111111111111111111", "positions_angstrom": [[2.121, 7.28, 5.274], [6.843, 8.981, 9.849], [10.264, 1.556, 8.009], [3.278, 2.646, 20.179], [2.691, 8.242, 7.763], [8.355, 8.876, 6.828], [4.831, 10.38, 6.158], [0.05, 10.174, 6.048], [1.646, 8.004, 14.968], [6.27, 8.581, 8.396], [0.687, 0.964, 6.785], [3.456, 0.594, 9.917], [1.685, 2.538, 9.76], [10.127, 7.461, 5.645], [2.238, 6.471, 10.854], [0.096, 8.623, 8.061], [5.405, 4.219, 6.424], [4.84, 5.36, 10.172], [1.073, 3.748, 7.614], [0.381, 2.865, 8.768], [3.674, 9.359, 5.579], [2.532, 3.588, 10.68], [3.021, 3.514, 5.751], [7.454, 7.71, 10.716], [0.8, 4.905, 5.29], [3.621, 1.9, 16.096], [5.524, 9.571, 16.945], [5.496, 9.029, 15.373], [0.868, 6.426, 5.858], [4.088, 3.925, 10.339], [1.425, 3.586, 6.038], [3.498, 0.993, 8.38], [4.831, 1.484, 5.684], [4.603, 10.494, 7.75], [8.053, 10.477, 12.588], [6.742, 6.724, 6.667], [9.913, 8.779, 6.599], [4.023, 2.496, 7.982], [3.212, 9.063, 11.61], [1.736, 4.994, 10.432], [8.122, 9.941, 9.594], [10.478, 3.945, 12.344], [6.857, 8.356, 6.91], [3.788, 6.568, 10.445], [1.946, 6.637, 12.445], [9.751, 3.502, 9.722], [6.013, 5.547, 11.264], [1.055, 6.288, 7.476], [3.91, 0.736, 13.707], [9.287, 3.875, 11.261], [1.317, 7.613, 8.366], [7.402, 6.323, 11.6], [0.813, 2.128, 5.635], [8.563, 5.313, 11.11], [2.126, 0.716, 7.528], [4.478, 0.879, 12.214], [2.499, 3.23, 12.266], [6.137, 9.443, 5.914], [8.247, 2.693, 11.812], [1.335, 7.49, 9.965], [4.183, 10.226, 11.09], [7.939, 3.055, 17.044], [1.027, 3.287, 14.761], [5.452, 5.758, 7.037], [8.831, 1.409, 12.643], [3.242, 7.932, 6.246], [4.287, 6.706, 6.43], [5.617, 9.632, 10.65], [4.372, 2.923, 6.439], [5.309, 5.519, 8.644], [0.555, 0.764, 21.096], [7.649, 6.759, 13.151], [3.147, 8.343, 19.658], [4.092, 6.336, 19.424], [2.504, 3.388, 23.705], [4.254, 4.803, 24.191], [9.793, 3.134, 15.806], [4.394, 3.142, 18.664], [4.254, 10.05, 24.204], [6.008, 5.915, 23.911], [6.149, 4.079, 21.595], [9.503, 3.385, 23.709], [0.754, 4.8, 24.191], [2.355, 3.773, 21.479], [10.366, 1.437, 16.963], [2.504, 0.663, 23.908], [9.606, 6.677, 21.758], [4.253, 8.676, 25.676], [5.935, 8.507, 21.529], [7.75, 3.427, 25.664], [1.696, 0.759, 17.763], [4.401, 7.854, 15.184], [9.505, 2.134, 25.293], [2.503, 8.636, 23.721], [4.25, 3.431, 25.662], [0.755, 10.048, 24.204], [4.259, 7.107, 21.527], [7.401, 2.556, 21.338], [5.42, 4.633, 19.844], [9.518, 3.165, 21.537], [10.268, 8.629, 12.454], [7.756, 4.8, 24.194], [0.754, 6.234, 25.722], [4.157, 4.978, 17.721], [4.254, 0.992, 25.721], [6.001, 3.39, 23.707], [6.002, 8.638, 23.721], [8.149, 0.609, 18.552], [5.898, 9.879, 19.901], [0.755, 0.99, 25.723], [0.757, 3.429, 25.662], [7.619, 6.174, 17.153], [2.504, 7.381, 25.3], [4.199, 4.399, 22.135], [7.76, 6.234, 25.724], [9.504, 0.657, 23.913], [6.006, 0.663, 23.91], [0.952, 2.212, 21.792], [0.862, 7.441, 21.623], [2.31, 0.296, 13.558], [1.053, 10.042, 22.014], [9.505, 5.913, 23.906], [9.502, 8.634, 23.719], [4.254, 6.236, 25.72], [7.399, 0.754, 20.45], [7.753, 10.048, 24.206], [6.004, 2.138, 25.291], [2.324, 5.197, 19.891], [0.497, 5.166, 18.801], [7.977, 4.9, 22.041], [4.246, 9.681, 22.098], [2.505, 2.139, 25.29], [6.069, 1.997, 19.133], [2.503, 5.915, 23.906], [4.985, 10.25, 14.439], [7.334, 10.052, 22.028], [2.624, 8.442, 21.628], [7.754, 0.989, 25.726], [9.506, 7.381, 25.3], [0.754, 8.676, 25.676], [6.006, 7.384, 25.302], [0.456, 4.765, 22.069], [7.749, 8.675, 25.678], [9.556, 6.213, 19.762], [10.196, 3.598, 19.797], [1.036, 1.947, 13.154], [4.2, 6.143, 16.041], [9.262, 10.244, 17.0], [0.38, 7.887, 16.231], [2.918, 0.463, 16.148], [8.528, 8.718, 13.744], [1.088, 0.605, 19.619], [7.854, 7.195, 18.972], [0.981, 6.778, 17.569], [4.079, 7.432, 17.657], [8.497, 4.496, 14.933], [7.678, 6.065, 15.334], [7.864, 7.585, 21.206], [2.866, 5.444, 15.063], [6.926, 1.653, 17.334], [5.106, 2.207, 16.771], [7.711, 0.5, 16.062], [6.943, 8.364, 15.072], [5.834, 7.477, 19.518], [4.582, 9.24, 18.584], [9.715, 9.523, 15.316], [1.607, 4.842, 13.493], [8.864, 8.62, 17.834], [2.76, 2.643, 17.308], [9.416, 1.797, 14.1], [0.73, 9.542, 17.316], [1.794, 8.753, 13.041], [9.464, 7.022, 15.249], [9.533, 9.732, 10.938], [9.427, 1.077, 21.04], [3.597, 0.25, 18.605], [0.035, 4.335, 17.129], [3.87, 2.177, 14.515], [5.776, 5.524, 15.26], [10.245, 1.034, 11.766]]}, "structure_after_r2SCAN": {"cell_angstrom": [10.5, 10.5, 31.0], "elements": "O Si O O O O Si O O O Si O O O Si O O Si O Si O Si O O O Si O Si Si O Si Si O O O O Si O O O O O Si O O O O O Si Si Si Si O O O O O O O O Si O O Si Si Si O O Si O Si O O Hf O Hf Hf Hf Hf O Hf O Hf Hf O O Hf O Hf O Hf O Hf O O Hf O O O Hf O Hf O O O O O O O O O O Hf O O O O O O O O O O O Hf Hf Hf O Hf O O Hf O O O O Hf O Hf O Hf O O O O In Nb Nb Nb O In O In O O O Nb O O Nb O O O O Nb O In O O O O In O In O O O O O O", "tags": "010100001001101001000101011101000010001111011110110101011011111010010011112211221221121212112222111112212221122121222111122212211112121112222121111111111111111111111111111111111111", "positions_angstrom": [[2.121, 7.28, 5.274], [6.795, 9.03, 9.847], [10.264, 1.556, 8.009], [2.952, 2.836, 20.129], [2.691, 8.242, 7.763], [8.355, 8.876, 6.828], [4.831, 10.38, 6.158], [0.05, 10.174, 6.048], [1.421, 8.119, 14.998], [6.27, 8.581, 8.396], [0.687, 0.964, 6.785], [3.385, 0.571, 9.905], [1.658, 2.561, 9.783], [10.127, 7.461, 5.645], [2.206, 6.508, 10.863], [0.096, 8.623, 8.061], [5.405, 4.219, 6.424], [4.805, 5.377, 10.164], [1.073, 3.748, 7.614], [0.381, 2.865, 8.768], [3.674, 9.359, 5.579], [2.482, 3.626, 10.702], [3.021, 3.514, 5.751], [7.415, 7.771, 10.721], [0.8, 4.905, 5.29], [3.375, 2.025, 16.043], [5.281, 9.665, 16.922], [5.29, 9.126, 15.351], [0.868, 6.426, 5.858], [4.042, 3.952, 10.365], [1.425, 3.586, 6.038], [3.498, 0.993, 8.38], [4.831, 1.484, 5.684], [4.603, 10.494, 7.75], [7.931, 10.541, 12.557], [6.742, 6.724, 6.667], [9.913, 8.779, 6.599], [4.023, 2.496, 7.982], [3.174, 9.087, 11.67], [1.696, 5.033, 10.441], [8.051, 10.018, 9.605], [10.373, 3.988, 12.322], [6.857, 8.356, 6.91], [3.755, 6.586, 10.446], [1.881, 6.681, 12.444], [9.729, 3.534, 9.689], [5.976, 5.577, 11.25], [1.055, 6.288, 7.476], [3.776, 0.833, 13.656], [9.21, 3.922, 11.206], [1.317, 7.613, 8.366], [7.35, 6.376, 11.584], [0.813, 2.128, 5.635], [8.522, 5.383, 11.079], [2.126, 0.716, 7.528], [4.396, 0.945, 12.182], [2.393, 3.28, 12.285], [6.137, 9.443, 5.914], [8.142, 2.76, 11.732], [1.321, 7.524, 9.966], [4.122, 10.245, 11.097], [7.707, 3.178, 17.028], [0.855, 3.353, 14.77], [5.452, 5.758, 7.037], [8.692, 1.483, 12.602], [3.242, 7.932, 6.246], [4.287, 6.706, 6.43], [5.548, 9.653, 10.638], [4.372, 2.923, 6.439], [5.309, 5.519, 8.644], [0.237, 0.935, 21.056], [7.535, 6.825, 13.139], [2.85, 8.503, 19.618], [3.773, 6.484, 19.396], [2.15, 3.552, 23.68], [3.901, 4.966, 24.165], [9.582, 3.256, 15.77], [4.11, 3.279, 18.63], [3.9, 10.214, 24.179], [5.655, 6.078, 23.885], [5.821, 4.218, 21.578], [9.149, 3.549, 23.684], [0.4, 4.964, 24.165], [2.028, 3.943, 21.451], [10.104, 1.572, 16.952], [2.15, 0.826, 23.883], [9.284, 6.86, 21.75], [3.899, 8.84, 25.651], [5.615, 8.668, 21.515], [7.396, 3.591, 25.638], [1.443, 0.913, 17.735], [4.168, 7.98, 15.126], [9.151, 2.298, 25.267], [2.15, 8.8, 23.695], [3.897, 3.594, 25.636], [0.402, 10.212, 24.179], [3.92, 7.27, 21.507], [7.059, 2.688, 21.338], [5.099, 4.774, 19.833], [9.17, 3.321, 21.518], [10.174, 8.694, 12.48], [7.402, 4.964, 24.169], [0.4, 6.398, 25.696], [3.886, 5.124, 17.701], [3.901, 1.155, 25.696], [5.648, 3.554, 23.681], [5.648, 8.802, 23.696], [7.86, 0.711, 18.523], [5.599, 10.015, 19.879], [0.401, 1.154, 25.697], [0.403, 3.593, 25.636], [7.402, 6.281, 17.168], [2.151, 7.545, 25.275], [3.859, 4.556, 22.111], [7.406, 6.398, 25.699], [9.15, 0.821, 23.888], [5.653, 0.827, 23.885], [0.614, 2.388, 21.744], [0.54, 7.609, 21.622], [2.19, 0.363, 13.496], [0.71, 10.218, 21.992], [9.152, 6.076, 23.881], [9.149, 8.798, 23.694], [3.9, 6.4, 25.695], [7.092, 0.901, 20.418], [7.399, 10.212, 24.181], [5.651, 2.302, 25.266], [1.989, 5.368, 19.874], [0.172, 5.328, 18.786], [7.629, 5.06, 22.005], [3.909, 9.852, 22.072], [2.151, 2.303, 25.265], [5.793, 2.145, 19.099], [2.149, 6.079, 23.88], [4.837, 10.375, 14.433], [6.998, 10.226, 22.012], [2.306, 8.61, 21.595], [7.401, 1.153, 25.701], [9.152, 7.545, 25.275], [0.401, 8.84, 25.651], [5.652, 7.547, 25.276], [0.104, 4.934, 22.046], [7.396, 8.838, 25.652], [9.259, 6.421, 19.748], [9.802, 3.796, 19.78], [0.895, 2.005, 13.158], [3.96, 6.283, 16.025], [9.001, 10.388, 16.98], [0.14, 8.034, 16.251], [2.663, 0.592, 16.106], [8.368, 8.79, 13.73], [0.808, 0.774, 19.592], [7.558, 7.374, 18.948], [0.718, 6.922, 17.591], [3.777, 7.572, 17.621], [8.284, 4.618, 14.932], [7.463, 6.187, 15.344], [7.53, 7.761, 21.207], [2.639, 5.548, 15.066], [6.666, 1.798, 17.301], [4.851, 2.349, 16.728], [7.454, 0.637, 16.041], [6.731, 8.441, 15.057], [5.525, 7.614, 19.492], [4.294, 9.372, 18.549], [9.472, 9.664, 15.307], [1.46, 4.894, 13.473], [8.665, 8.738, 17.801], [2.505, 2.781, 17.246], [9.231, 1.91, 14.064], [0.494, 9.697, 17.3], [1.708, 8.788, 13.063], [9.231, 7.16, 15.254], [9.467, 9.775, 10.939], [9.108, 1.232, 20.987], [3.345, 0.41, 18.566], [-0.202, 4.46, 17.105], [3.684, 2.269, 14.466], [5.556, 5.67, 15.283], [10.124, 1.101, 11.755]]}, "run_times": ["melt and quench of 2 cells with the learned potential PET-MAD, 64 runs (180 atoms): 2,372 to 5,645 s each on 4 vCPUs (AMD EPYC, Intel Xeon).", "r²SCAN relaxation, 128 runs (180 atoms): 135 to 1,018 s each on 16 vCPUs (AMD EPYC, Intel Xeon).", "HSE06 single point, 4 runs (180 atoms): 771 to 895 s each on 16 vCPUs (AMD EPYC)."]}